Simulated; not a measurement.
{"formula": "La2Cu2AsO2S", "space_group": "P4mm", "property": "orbital make-up of the electronic states", "method": {"name": "r²SCAN, with Löwdin's projections of the states", "program": "our DFT code", "known_error": "In our tests on 61 crystals, our DFT code and VASP agreed within 0.05 eV on a centre and 1 point on a share nine times in ten, but another choice of orbitals often changes a share by 10 to 60% of itself, and typically moves a centre by 0.1 eV, or by 0.3 for an early metal's d and 0.7 for a metal's p."}, "notes": ["Our DFT code projects the states on free atoms' orbitals, made orthogonal by Löwdin's method, and our own script averages over energy, so counts and shares are approximate.", "A shell's centre is the mean energy of the middle 80% of its filled states, over all its element's atoms, and its marks are the means around their 10% and 90% points. Its count includes its share of the bonds, so a formally empty shell has one too.", "What a shell has below the lowest energy that is counted, as in the 2s bands of N, O and F, is left out, so its count can be short.", "Energies are from the Fermi level, and states are counted down to −12 eV, or −17 for As 4s. A shell may have gaps between its marks, so its centre is a mean and needn't be a level. Weight in a distant band can pull a mark far out, and the centre too.", "Densities of states are of both spins, and are converged to about 5%, except beside narrow peaks and in dips. Those at the Fermi level are averaged over about 0.1 eV, so beside a steep edge they take in its tail.", "The rest of the states lies in shells that aren't named, such as most elements' outer s, or in no orbital, as between the atoms. Most metals' empty p shells aren't projected on, so their neighbours' counts and shares take in part of that weight.", "The d shell of La is wide enough to take in part of the neighbours' states, so its weight in the filled states and at the Fermi level can be too high.", "The f shell of La is empty in the free atom, so its count is mixed in from other states, and its weight in the filled states and at the Fermi level depends much on the projection."], "structure": {"cell": {"a": 3.985, "c": 8.876}, "sites": [["La", "1a", 0, 0, 0], ["La", "1b", 0.5, 0.5, 0.2848], ["Cu", "2c", 0.5, 0, 0.6516], ["As", "1a", 0, 0, 0.4945], ["O", "2c", 0.5, 0, 0.142], ["S", "1b", 0.5, 0.5, 0.813]], "relaxed_in": "r²SCAN", "starting_structure": "a calculated one from the Open Quantum Materials Database"}, "values": {"filled_shells": {"La 5d": {"electrons_per_atom": 1.3, "centre_eV": -3.89, "lower_mark_eV": -5.4, "upper_mark_eV": -1.8}, "La 4f": {"electrons_per_atom": 0.2, "centre_eV": -2.92, "lower_mark_eV": -4.2, "upper_mark_eV": -0.8}, "Cu 3d": {"electrons_per_atom": 9.7, "centre_eV": -2.63, "lower_mark_eV": -4.0, "upper_mark_eV": -1.2}, "As 4s": {"electrons_per_atom": 1.7, "centre_eV": -10.94, "lower_mark_eV": -11.3, "upper_mark_eV": -6.8}, "As 4p": {"electrons_per_atom": 4.0, "centre_eV": -2.69, "lower_mark_eV": -4.9, "upper_mark_eV": -0.4}, "O 2p": {"electrons_per_atom": 4.6, "centre_eV": -3.52, "lower_mark_eV": -4.4, "upper_mark_eV": -2.6}, "S 3p": {"electrons_per_atom": 4.9, "centre_eV": -3.83, "lower_mark_eV": -5.5, "upper_mark_eV": -0.9}}, "states_at_the_fermi_level_per_eV_per_atom": 0.2, "mean_states_per_eV_per_atom_in_ranges_from_the_fermi_level": {"−1.5 to 0 eV": 0.5, "−0.3 to 0 eV": 0.23, "0 to 0.3 eV": 0.22, "0 to 1.5 eV": 0.083}, "shares_at_the_fermi_level_percent": {"As 4p": 45, "Cu 3d": 30, "S 3p": 10, "La 5d": 6, "La 4f": 2, "O 2p": 2, "As 4s": 1, "the rest": 5}, "states_at_the_fermi_level_per_eV_per_atom_of_its_element": {"La 5d": 0.043, "La 4f": 0.018, "Cu 3d": 0.23, "As 4s": 0.014, "As 4p": 0.7, "O 2p": 0.017, "S 3p": 0.15}}, "ground_state": {"method": "r²SCAN", "program": "our DFT code", "energy_above_hull_meV_per_atom": 77, "magnetic_order": "none"}, "notes_on_the_results": {"notes": ["Within 1.5 eV of the Fermi level the density of states, per eV and atom and averaged over about 0.1 eV, is highest (0.67) at −0.80 eV. It stays above half of that from −1.63 to −0.33 eV, which reaches beyond those 1.5 eV. Within 1.5 eV of the Fermi level it is lowest (0.000) at +1.25 eV."]}, "run_times": {"this_property": ["Our DFT code, r²SCAN single point with density of states (8 atoms, 324 k-points, 2,312-point k-mesh for the density of states): 20 s on 16 vCPUs (AMD EPYC)."]}}